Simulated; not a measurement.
{"formula": "Tm5Re2O12", "space_group": "C2/m", "property": "relaxed structure and formation energy", "method": {"name": "r²SCAN", "program": "our DFT code", "known_error": "On compounds of trivalent lanthanides with 4f in the core in our tests, it missed measured volumes by 1.5% and five formation enthalpies by 0.1 eV per atom on average. Its competing phases and elements may have used one too. Put on one zero, their energies agreed within 0.13 meV per atom in nine of ten, but about one magnetic run in fifty ended in another state."}, "notes": ["A learned potential took the relaxation's first steps, and DFT finished it. No distortion of lower symmetry was looked for, except any that an order of spins or orbitals brings, so the crystal may be unstable against one.", "The values with spin–orbit coupling rest on a further run, with no atom moved and the spins started along c. All the others leave it out. In our tests on six compounds, our DFT code and VASP differed by 0.01 eV per atom on average in the coupling's effect on the formation energy.", "The hull is built from a list of measured and predicted phases of these elements, in the same method. Most of those were relaxed by a learned potential and then loosely by DFT, which in a few left the potential's cell as it was.", "A label such as Tm1 counts that element's sites, in the structure's order.", "The formation energy is relative to hcp Tm (taken without spin, though weak 5d moments would lower that metal by about 25 meV per atom in r²SCAN with 4f frozen), hcp Re and O₂ molecules.", "Our list of phases has no other structure of this formula, so none was compared.", "Tm is calculated as trivalent, with its 4f electrons held in the core, so their moment and levels are left out. Its PAW file is pslibrary's, regenerated with an added f projector that was set by agreement with VASP.", "Holding 4f in the core leaves false steps in formation energy from one lanthanide to the next. In our tests against measurement, and relative to La₂O₃, the sesquioxides in plain r²SCAN are bound too weakly by 0.4 eV for each Pr, 0.25 for Nd and 0.1 for Sm, and too strongly by up to 0.1 for Tb to Er and 0.2 for Tm. Gd's and Lu's, with 4f in the valence, are 0.15 and 0.2 too weak on that scale. The steps are smaller in alloys. The energy above the hull mostly cancels these steps. A frozen 4f shell overstates the lanthanides' contraction. In our r²SCAN tests against measured cells, insulators' volumes were typically 2% too large with Pr or Nd and 1 to 2% too small with Dy to Tm, against 0.5% too large with Y, La or Lu. Tm's empty 4f level may really lie below the conduction band, and narrow the gap.", "Its values with spin–orbit coupling are our DFT code's without it, plus the changes that VASP finds in r²SCAN, since our DFT code can't add it with our PAW files that hold 4f electrons in the core.", "r²SCAN can choose the wrong magnetic order, or give one to a crystal that really has none."], "caution": "Some of these results are doubtful; see the notes after them.", "structure": {"cell": {"a": 12.175, "b": 5.561, "c": 7.378, "beta": 107.92}, "sites": [["Tm", "2a", 0, 0, 0], ["Tm", "4i", 0.3026, 0, 0.1405], ["Tm", "4i", 0.3144, 0, 0.6769], ["Re", "4h", 0, 0.2137, 0.5], ["O", "4i", 0.0023, 0, 0.292], ["O", "4i", 0.4992, 0, 0.3196], ["O", "8j", 0.1536, 0.2522, 0.0726], ["O", "8j", 0.1667, 0.2544, 0.5864]], "relaxed_in": "r²SCAN", "before_relaxation": {"source": "a measured one from the Crystallography Open Database", "space_group": "C2/m", "cell": {"a": 12.372, "b": 5.674, "c": 7.481, "beta": 107.82}, "sites": [["Tm", "2a", 0, 0, 0], ["Tm", "4i", 0.3036, 0, 0.1403], ["Tm", "4i", 0.3137, 0, 0.675], ["Re", "4h", 0, 0.2163, 0.5], ["O", "4i", 0.0011, 0, 0.2947], ["O", "4i", 0.4988, 0, 0.3213], ["O", "8j", 0.1541, 0.252, 0.0735], ["O", "8j", 0.1655, 0.2539, 0.5833]]}}, "values": {"formation_energy_eV_per_atom": -3.263, "energy_above_hull_meV_per_atom": 0, "band_gap_eV": 0.11, "gap_is_direct": false, "least_direct_gap_eV": 0.12, "density_g_per_cm3": 9.84, "volume_Å3_per_atom": 12.51, "magnetic_order_without_4f_moments": "ferromagnetic", "kind_of_order_is_decided_in_this_method": false, "net_moment_without_4f_moments_μB_per_formula_unit": 1.0, "formation_energy_with_spin_orbit_eV_per_atom": -3.243, "band_gap_with_spin_orbit_eV": 0.08, "dimensions_of_bonding": 3, "is_polar": false, "nearest_neighbours_Å": {"Re–O": 1.94, "Tm–O": 2.15}, "neighbours": {"Tm1": "6 O (2 at 2.15 and 4 at 2.27 Å) [TmO₆ octahedron, angles 76 to 104°]", "Tm2 and Tm3": "7 O at 2.22 to 2.44 Å", "Re": "6 O (2 at 1.94, 2 at 1.95 and 2 at 2.07 Å) and 1 Re at 2.38 Å [ReO₆ octahedron, angles 80 to 105°]", "O1": "2 Re at 1.95 Å (75° apart) and 1 Tm at 2.15 Å", "O2": "2 Re at 2.07 Å and 2 Tm at 2.26 and 2.35 Å", "O3": "4 Tm (1 at 2.22, 1 at 2.24 and 2 at 2.27 Å)", "O4": "1 Re at 1.94 Å and 3 Tm (1 at 2.22, 1 at 2.37 and 1 at 2.44 Å)"}, "shortest_distances_of_other_pairs_Å": {"Tm–Re": 3.34, "Tm–Tm": 3.47}, "lowest_mixture_of_other_formulas": [{"formula": "Tm6ReO12", "space_group": "R-3", "share_of_atoms": 0.833, "formation_energy_eV_per_atom": -3.571, "structure_is_from": "the Materials Project"}, {"formula": "ReO2", "space_group": "Pbcn", "share_of_atoms": 0.158, "formation_energy_eV_per_atom": -1.644, "structure_is_from": "the Materials Project"}, {"formula": "Re", "share_of_atoms": 0.009}], "energy_above_that_mixture_meV_per_atom": -27}, "measured": ["Measured at an unlisted temperature: a = 12.372 Å, b = 5.674 Å, c = 7.481 Å and β = 107.82° (Ehrenberg et al., Acta Crystallographica B, 1999; COD 2105634). The relaxed volume is 4.9% smaller. In the measured cell, the relaxed fractional coordinates put every atom within 0.03 Å of its measured place.", "Measured: volume 13.16 Å³/atom (293 K, diffraction)."], "notes_on_the_results": {"notes": ["Through its 6 O, Tm1 shares edges with 2 Tm, and corners with 8 Tm (Tm–O–Tm 120 to 124°) and 4 Re. Through its 7 O, Tm2 shares edges with 7 Tm and 2 Re, and corners with 3 Tm. Through its 7 O, Tm3 shares edges with 6 Tm and 2 Re, and corners with 3 Tm and 2 Re. Through its 6 O, Re shares edges with 4 Tm and 2 Re, and corners with 4 Tm.", "The relaxed crystal is itself among the listed phases, one from the Materials Project, and the Materials Project or the COD lists a sample in its space group.", "The magnetic order is undecided, since the lowest states are too close to rank with confidence.", "The band gap is indirect, from the zone-boundary point k = (0.5, 0.5, −0.5) to the zone-boundary point k = (0.5, 0.5, 0). Both edges of the gap belong to the majority spin. The least direct gap within one spin lies at the zone-boundary point k = (0.5, 0.5, 0). Here k is in the reciprocal axes of the conventional cell.", "In VASP's r²SCAN, the gap with spin–orbit coupling is 0.08 eV, against 0.11 eV without it. Its band edges weren't searched for again with spin–orbit coupling, so its gap with that may be too wide. Its two gaps alone don't show whether spin–orbit coupling has inverted the bands.", "In r²SCAN, a gap as narrow as this crystal's is often half the real one, or less."]}, "run_times": {"relaxation_and_ground_state": ["Our DFT code, r²SCAN single point, 2 runs (19 atoms): 12 s (36 k-points, spin-polarised) and 15 s (100 k-points, light settings) on 4 vCPUs (AMD EPYC).", "Our DFT code, r²SCAN single point, 18 runs (spin-polarised): from 10 s (19 atoms, 100 k-points, light settings) to 49 s (38 atoms, 80 k-points) on 16 vCPUs (AMD EPYC), summing to 6.8 min.", "Our DFT code, r²SCAN relaxation, 2 runs (spin-polarised, 6 steps): 18 s (19 atoms, 100 k-points) and 70 s (38 atoms, 48 k-points) on 16 vCPUs (AMD EPYC).", "Our DFT code, r²SCAN single point with band energies, 2 runs (19 atoms, 200 k-points, spin-polarised): 24 s (bands at 63 k-points) and 30 s (bands at 157 k-points) on 16 vCPUs (AMD EPYC)."]}}